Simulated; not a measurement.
{"formula": "Ba2Cu2FeO6", "space_group": "R-3m", "property": "phonon spectrum", "method": {"name": "harmonic phonons by finite displacements in r²SCAN+U", "program": "Our DFT code for the forces and phonopy 4.13 for the interpolation, with our own scripts for the force constants and sums", "known_error": "In our tests of r²SCAN, 11 of 136 crystals with a measured structure had an imaginary mode, and in 7 crystals whose lowest mode was at 20i to 73i cm⁻¹, VASP's lay within 9 cm⁻¹ of it."}, "notes": ["The force constants are from frozen waves at 4 distinct wavevectors, on a superlattice that is at least 11 Å across. The softest waves were calculated again with more k-points.", "The electrons are smeared by 0.15 eV, which weakens any anomaly that comes from the Fermi surface.", "The zone's boundary is listed only where a wave doubles the cell.", "The forces are those of its calculated ferrimagnetic order at 0 K.", "r²SCAN can invent an imaginary mode in a magnetic metal: in our test it gave a stable ferromagnet (hcp Co) a large one, in two programs.", "The k-points can move a metal's low modes far: in our tests a denser mesh raised one by half in one metal, and made a large imaginary one real in another.", "The dispersion's lines are in the reciprocal axes of the conventional cell, and run from Γ up to the wave that doubles the primitive cell. A point with * is interpolated, which is least sure for the lowest branches, and can make a real mode imaginary.", "A negative frequency is an imaginary one.", "Wavevectors q are in the reciprocal axes of the conventional cell.", "The remaining notes are on the crystal's structure and ground state.", "r²SCAN binds monovalent Cu in oxides too weakly against divalent Cu and the metal, by about 0.1 eV for each Cu atom in our test against measurement. So it makes Cu₂O unstable against CuO and Cu, though the real one is stable.", "r²SCAN+U can choose the wrong magnetic order, or give one to a crystal that really has none."], "caution": "Some of these results are doubtful; see the notes after them.", "structure": {"cell": {"a": 5.806, "c": 15.928}, "sites": [["Ba", "6c", 0, 0, 0.2233], ["Cu", "6c", 0, 0, 0.418], ["Fe", "3a", 0, 0, 0], ["O", "18h", 0.1541, 0.8459, 0.0788]], "relaxed_in": "r²SCAN+U (U = 2.5 eV on Fe)", "starting_structure": "a calculated one from the Alexandria database"}, "values": {"has_imaginary_modes": true, "most_imaginary_frequency_cm-1": -60, "most_imaginary_at": "q = (1/2, 0, 1/2)", "highest_frequency_cm-1": 665, "optical_frequencies_at_gamma_cm-1": [16, 64, 64, 76, 76, 97, 102, 102, 116, 116, 132, 157, 163, 164, 164, 166, 248, 248, 256, 256, 262, 307, 307, 359, 587, 587, 604, 604, 626, 651], "frequencies_at_zone_boundary_cm-1": {"q = (1/2, 0, 1/2)": [-60, -40, 30, 55, 78, 84, 85, 97, 111, 126, 129, 155, 155, 164, 164, 172, 185, 200, 219, 260, 270, 271, 284, 286, 298, 318, 331, 516, 548, 583, 591, 653, 665], "q = (0, 1/2, 1)": [-39, -38, 57, 75, 78, 83, 83, 99, 103, 116, 140, 155, 162, 163, 163, 181, 192, 196, 220, 250, 256, 258, 268, 297, 307, 329, 344, 517, 543, 580, 594, 657, 659], "q = (0, 0, 3/2)": [-23, -23, 64, 73, 73, 74, 97, 98, 98, 118, 118, 120, 120, 132, 141, 146, 192, 205, 205, 251, 251, 255, 255, 284, 284, 328, 335, 590, 590, 600, 600, 636, 648]}, "dispersion_cm-1": {"(ζ, 0, 0)": {"ζ = 0": [0, 0, 0, 16, 64, 64, 76, 76, 97, 102, 102, 116, 116, 132, 157, 163, 164, 164, 166, 248, 248, 256, 256, 262, 307, 307, 359, 587, 587, 604, 604, 626, 651], "ζ = 1/2*": [-55, -37, 42, 60, 77, 86, 95, 96, 109, 121, 132, 148, 157, 160, 172, 172, 184, 204, 214, 260, 263, 269, 272, 293, 311, 317, 333, 516, 547, 582, 592, 654, 664], "ζ = 3/4*": [-44, 28, 59, 63, 66, 82, 95, 96, 104, 121, 121, 132, 147, 151, 156, 158, 179, 200, 213, 255, 256, 260, 264, 285, 303, 308, 346, 549, 573, 586, 595, 648, 659], "ζ = 3/2": [-39, -38, 57, 75, 78, 83, 83, 99, 103, 116, 140, 155, 162, 163, 163, 181, 192, 196, 220, 250, 256, 258, 268, 297, 307, 329, 344, 517, 543, 580, 594, 657, 659]}, "(ζ, ζ, 0)": {"ζ = 0": [0, 0, 0, 16, 64, 64, 76, 76, 97, 102, 102, 116, 116, 132, 157, 163, 164, 164, 166, 248, 248, 256, 256, 262, 307, 307, 359, 587, 587, 604, 604, 626, 651], "ζ = 5/24*": [-49, 12, 44, 62, 66, 71, 94, 99, 104, 120, 126, 137, 146, 157, 164, 165, 179, 197, 207, 253, 262, 268, 273, 299, 302, 313, 338, 529, 553, 583, 593, 651, 663], "ζ = 1/3*": [-22, 18, 34, 60, 67, 79, 92, 93, 106, 123, 147, 154, 158, 158, 171, 173, 194, 206, 225, 257, 260, 264, 267, 299, 313, 324, 337, 522, 526, 584, 584, 657, 664], "ζ = 1/2": [-39, -38, 57, 75, 78, 83, 83, 99, 103, 116, 140, 155, 162, 163, 163, 181, 192, 196, 220, 250, 256, 258, 268, 297, 307, 329, 344, 517, 543, 580, 594, 657, 659]}, "(0, 0, ζ)": {"ζ = 0": [0, 0, 0, 16, 64, 64, 76, 76, 97, 102, 102, 116, 116, 132, 157, 163, 164, 164, 166, 248, 248, 256, 256, 262, 307, 307, 359, 587, 587, 604, 604, 626, 651], "ζ = 3/4*": [-17, -17, 45, 65, 73, 73, 86, 87, 87, 109, 109, 117, 117, 126, 152, 158, 185, 185, 185, 248, 248, 255, 255, 283, 298, 298, 357, 589, 589, 603, 603, 630, 650], "ζ = 3/2": [-23, -23, 64, 73, 73, 74, 97, 98, 98, 118, 118, 120, 120, 132, 141, 146, 192, 205, 205, 251, 251, 255, 255, 284, 284, 328, 335, 590, 590, 600, 600, 636, 648]}}, "density_of_states": {"bin_width_cm-1": 40, "percent_of_modes": [3, 9, 13, 13, 10, 4, 12, 8, 4, 0, 0, 0, 1, 4, 7, 1, 6], "percent_imaginary": 4.3}, "mean_frequency_cm-1": null, "zero_point_energy_meV_per_atom": null, "vibrational_entropy_J_per_K_mol_atoms": null, "isochoric_heat_capacity_J_per_K_mol_atoms": null}, "ground_state": {"method": "r²SCAN+U", "program": "our DFT code", "energy_above_hull_meV_per_atom": 145, "magnetic_order": "ferrimagnetic", "kind_of_order_is_decided_in_this_method": false}, "notes_on_the_results": {"notes": ["There are imaginary modes at 3 of the 4 wavevectors that were calculated. The lowest calculated mode is 60i cm⁻¹ at q = (1/2, 0, 1/2). It has 67% of its kinetic energy on O, 19% on Cu and 14% on Ba, and moves the atoms mostly perpendicular to c. O moves furthest. So the crystal, as calculated, would distort at 0 K, unless zero-point motion prevents it. Heat can make such a structure stable, which harmonic phonons can't show.", "The sums over the modes don't count as values, since they need every mode to be real. With every imaginary mode, which is 4.3% of all, taken as a real one of the same size, the sums over the zone give a mean frequency of 245 cm⁻¹, a zero-point energy of 45.7 meV per atom, and at 298 K an entropy of 30.7 and a heat capacity of 21.4 J/(K·mol of atoms). The lowest gap in the spectrum runs from 227 to 247 cm⁻¹.", "It's calculated as a metal, without LO–TO splitting, so if the real crystal has a gap, the top of each band of modes may be too low.", "The remaining notes are on the crystal's structure and ground state.", "The magnetic order is undecided, since the lowest states are too close to rank with confidence.", "The crystal comes out as a metal with its U, which suits insulators: a U favours moments, and an order of charges or orbitals that would open a gap can be missed."]}, "run_times": {"this_property": ["Our DFT code, r²SCAN+U single point, 66 runs (spin-polarised): from 21 s (11 atoms, 8×8×8 k-mesh) to 11 min (22 atoms, 648 k-points) on 16 vCPUs, summing to 4.7 h.", "phonopy, phonon spectrum and thermal properties from given force constants (11 atoms): 2 s on 4 vCPUs (AMD EPYC).", "phonopy, phonon density of states from given force constants (11 atoms): 2 s on 4 vCPUs (AMD EPYC).", "phonopy, phonon dispersion from given force constants (11 atoms): 2 s on 4 vCPUs (AMD EPYC).", "Together these used 75 vCPU-hours."]}}